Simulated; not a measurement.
{"formula": "Ba3Fe3O8", "space_group": "Amm2", "property": "plasma frequency and Fermi velocity", "method": {"name": "r²SCAN+U (U = 2.5 eV on Fe)", "program": "The DFT code and BoltzTraP2 26.3.1", "known_error": "In our tests on 28 metals, its plasma frequencies missed the measured ones by 13% in the median and were mostly too high, most of all in the magnets Fe and FeSn, at 1.7 and 2.6 times the measured."}, "notes": ["BoltzTraP2 interpolated the bands from 418 irreducible k-points. The sums over the Fermi surface are at 300 K, without spin–orbit coupling. The plasma frequency is Drude's, unscreened. All electrons are taken to have one mean free path λ, which isn't calculated. Correlations that make electrons heavier are left out.", "These figures depend on the U, and this method can leave a real Mott insulator metallic.", "These are the figures of the magnetic order that is given, and can change much with that order.", "The remaining notes are on the crystal's structure and ground state.", "r²SCAN+U can choose the wrong magnetic order, or give one to a crystal that really has none."], "caution": "Some of these results are doubtful; see the notes after them.", "values": {"plasma_frequency_eV": 0.2, "rms_fermi_velocity_1e5_m_per_s": 0.7, "resistivity_times_mean_free_path_1e-16_ohm_m2": null, "lowest_plasma_frequency_eV": 0.01, "highest_plasma_frequency_eV": 0.24, "resistivity_times_mean_free_path_along_best_axis_1e-16_ohm_m2": 616, "resistivity_times_mean_free_path_along_worst_axis_1e-16_ohm_m2": null, "spin_polarisation_of_current_percent": 100}, "structure": {"cell": {"a": 13.991, "b": 5.706, "c": 10.031}, "sites": [["Ba", "2a", 0, 0, 0], ["Ba", "2b", 0.5, 0, 0.0032], ["Ba", "4c", 0.1472, 0, 0.6677], ["Ba", "4c", 0.3368, 0, 0.3268], ["Fe", "4c", 0.0943, 0, 0.3372], ["Fe", "4c", 0.2384, 0, 0.0166], ["Fe", "4c", 0.4105, 0, 0.6374], ["O", "2a", 0, 0, 0.4897], ["O", "2b", 0.5, 0, 0.4897], ["O", "4c", 0.1652, 0, 0.1695], ["O", "4d", 0, 0.231, 0.265], ["O", "4e", 0.5, 0.2137, 0.7336], ["O", "8f", 0.1801, 0.2422, 0.9105], ["O", "8f", 0.3344, 0.248, 0.0835]], "relaxed_in": "r²SCAN+U (U = 2.5 eV on Fe)", "starting_structure": "a calculated one from the Materials Project"}, "ground_state": {"method": "r²SCAN+U", "program": "dft", "energy_above_hull_meV_per_atom": 62, "magnetic_order": "ferrimagnetic"}, "notes_on_the_results": {"notes": ["The plasma frequency is 0.24 eV along c, 0.24 along b and 0.01 along a, with a root mean square of 0.20.", "The resistivity times λ is 616 × 10⁻¹⁶ Ω m² along c, 786 along b and over 100000 along a, with a harmonic mean of 1000. A product of over 999 isn't given as a value, since it is only rough, and the k-mesh's noise can make it far too low.", "The mean plasma frequency is 0.20 eV for the majority spin and 0.00 eV for the minority spin, which add in squares. In these sums the two spins have 0.04 and 0.00 states per eV and atom. With one relaxation time, the current's spin polarisation is 100%, in favour of the majority spin.", "A plasma frequency under 0.2 eV may be mostly the k-mesh's noise.", "In this method it has few carriers, whose number rests on a slight overlap of the bands, so these figures are only rough.", "The remaining notes are on the crystal's structure and ground state.", "Another structure of this formula, one from the Materials Project in space group Pmma, lies 27 meV per atom below the crystal.", "In its magnetic order, a distortion strains the crystal by up to 0.2% and shifts atoms by up to 0.09 Å, which is averaged out in the structure that is given.", "The crystal comes out as a metal with its U, which suits insulators: a U favours moments, and an order of charges or orbitals that would open a gap can be missed."]}, "run_times": {"this_property": ["r²SCAN+U single point with band energies, 5 runs (28 atoms, 243 k-points, spin-polarised): from 2.2 min (bands at 57 k-points) to 5.9 min (bands at 418 k-points) on 16 vCPUs (AMD EPYC), summing to 21 min.", "BoltzTraP2, band interpolation and Boltzmann transport, 3 runs (28 atoms, 3 bands): from 3 s (57 irreducible k-points) to 3 s (418 irreducible k-points) on 4 vCPUs (AMD EPYC), summing to 9 s.", "Together these used 5.6 vCPU-hours."]}}